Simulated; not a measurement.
{"formula": "Ba3CaTiWO9", "space_group": "P6_3mc", "property": "band gap", "method": {"name": "HSE06, without phonons or spin–orbit coupling, but for the values that name the coupling", "program": "dft"}, "notes": ["The change that spin–orbit coupling makes to the gap is from HSE06 made self-consistent with it."], "structure": {"cell": {"a": 5.927, "c": 14.751}, "sites": [["Ba", "2a", 0, 0, 0], ["Ba", "2b", "1/3", "2/3", 0.1365], ["Ba", "2b", "1/3", "2/3", 0.8444], ["Ca", "2a", 0, 0, 0.2436], ["Ti", "2b", "1/3", "2/3", 0.5977], ["W", "2b", "1/3", "2/3", 0.4038], ["O", "6c", 0.1749, 0.8251, 0.6527], ["O", "6c", 0.1781, 0.8219, 0.3379], ["O", "6c", 0.4817, 0.5183, 0.4902]], "relaxed_in": "r²SCAN", "starting_structure": "a calculated one from the Materials Project"}, "values": {"band_gap_eV": 4.42, "gap_type": "direct", "valence_top_at": "Γ", "conduction_bottom_at": "Γ", "least_direct_gap_eV": 4.42, "band_gap_with_spin_orbit_eV": 4.35, "least_direct_gap_with_spin_orbit_eV": 4.35}, "ground_state": {"method": "r²SCAN", "program": "dft", "energy_above_hull_meV_per_atom": 20, "band_gap_eV": 3.4, "band_gap_with_spin_orbit_eV": 3.32, "magnetic_order": "none"}, "notes_on_the_results": {"on_the_method": {"known_error": "In our tests on 35 oxides of early transition metals to which it gave over 4 eV, HSE06's gap was always wider than the measured one, mostly an edge of absorption, by 1.0 eV on average."}}, "run_times": {"this_property": ["HSE06 single point with band energies (30 atoms, 32 k-points, bands at 3 k-points): 1.9 min on 16 vCPUs (AMD EPYC).", "HSE06 single point (30 atoms, 18 k-points): 36 s on 16 vCPUs (AMD EPYC).", "HSE06+SOC single point (30 atoms, 18 k-points): 1.9 min on 32 vCPUs (AMD EPYC).", "Together these used 1.7 vCPU-hours."]}}